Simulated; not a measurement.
{"material": "amorphous SiO₂/largely crystalline HfO₂ with an oxide layer of 50% Ba and 50% La, at 3.6×10¹⁴ cations/cm²", "family": "thinner and thicker dipole layers between amorphous silica and largely crystalline hafnia", "design": {"dopant": "La", "codopant": "Ba", "share": 50, "cations": 4}, "added_cations_1e14_per_cm2": {"Ba": 1.81, "La": 1.81}, "method": "Learned potentials made this structure. NEP89 quenched the two films, and PET-MAD relaxed them, and then, with every mass set to 25 u, melted the middle of the stack at 5000 K, held it at 3200 K for 4.5 ps, cooled it to 1400 K in 9 ps and then to 100 K, and relaxed it. r²SCAN at 500 eV (PAW, Γ point, dipole correction) then relaxed it for up to 12 steps, towards 0.12 eV/Å. Atoms tagged 0 stayed where the potentials put them, and those tagged 2 moved as one body. The undoped stacks' and crystalline oxides' values were calculated beforehand in the DFT code, with the same PAW files. A threshold shift is the vacuum step of a blank, which is the same stack with a layer of HfO₂, less this stack's. The blank's layer has as many cations as this one. What HSE06 adds to the blank is taken from a blank with eight. No cell was tested for whether bonds still join the silica to the hafnia.", "check_against_measurements": "At this dose the method failed its check. With La, Al and Y, mean shifts from the blank were 0.165 V off, where predicting no shift gives 0.166, though the three came out in the measured order. From the stack with no layer, which wasn't the check's zero, they were 0.05 V off. The measured values were interpolated or scaled from other doses, and the other elements and quantities are unchecked at this one. No measured shift was compared for Ba. Measured with La alone, in other stacks: −55 mV for each 10¹⁴/cm² (Suarez-Segovia et al., IEEE Electron Device Letters), and −0.35 V from a cap of unknown dose (Sato et al., VLSI Symposium 2008).", "limits": "There is no silicon channel, gate metal or fixed charge, and the layer was put at the interface by hand. The potentials have no explicit long-range electrostatics. PET-MAD's energies favour large dipoles more than r²SCAN's do, so it probably exaggerates differences between layers. The slab's free faces can set its gap. The melt's height is fixed by an assumed volume for each oxide, which the added thickness mostly repeats.", "note": "This is one small glass. Its step scatters from glass to glass by 0.6 to 1.2 V, depending on the layer, so only the mean of many is a prediction. A state's shares are as the DFT code divides it among the atoms, and another division would give other shares.", "zero_of_the_shifts": "The blank only adds HfO₂ to HfO₂, which should shift nothing, yet its vacuum step lies 0.21 ± 0.05 V from that of the stack with no layer, for an unknown cause. So the zero of these shifts is unsure by about that much, and those from the blank were mostly more negative than the measured ones.", "threshold_shift_of_all_cells_V": {"mean": -0.642, "standard_error": 0.069, "cells": 128, "mean_from_the_stack_with_no_layer": -0.429}, "r2SCAN": {"vacuum_step_hafnia_less_silica_eV": -1.114, "slab_gap_eV": 3.878, "highest_filled_state_shares": {"O": 0.93, "Si": 0.04, "Hf": 0.01, "Ba": 0.03, "La": 0.0}, "lowest_empty_state_shares": {"O": 0.4, "Si": 0.0, "Hf": 0.6, "Ba": 0.0, "La": 0.0}, "threshold_shift_V": 0.115, "largest_force_left_eV_per_angstrom": 0.112, "dopants": {"Ba": {"effective_coordination_number": 5.21, "oxygen_bond_angstrom": 2.755, "share_of_its_oxygens_on_Si": 0.92, "share_of_its_oxygens_on_Hf": 0.17}, "La": {"effective_coordination_number": 5.11, "oxygen_bond_angstrom": 2.413, "share_of_its_oxygens_on_Si": 0.42, "share_of_its_oxygens_on_Hf": 0.75}}, "Si_O_Si_bridges": 42, "oxygens_on_one_Si": 12, "O_O_bonds": 0}, "structure_from_the_learned_potentials": {"cell_angstrom": [10.5, 10.5, 28.0], "elements": "O O Si O O O O Si Si O O Si O O O Si O O Si Si Si O O Si O O O Si O O Si Si O O O O O Si Si O O O Si Si O O Si O O Si O O O O O O O O O Si O Si Si O O O O Si Si O O Si O Hf O Hf O Hf Hf O O Hf Hf O O O O Hf O O O O O O O Hf O Hf O Hf O Hf O O Hf O O Hf O O O Hf O Hf O O O O O Hf O O O Hf O O O O Hf Hf O Hf Hf Hf O O O Hf O O O O O Hf O Ba O Ba La La O O O", "tags": "011101000101001110010010000011001100010010101110111010100001101011110111112211121121222211222112111112122111222222221111121112121221121222211222111111111", "positions_angstrom": [[2.293, 9.936, 7.138], [10.358, 4.016, 11.421], [0.244, 2.499, 12.024], [3.137, 5.33, 10.852], [10.026, 10.475, 7.344], [5.682, 6.14, 10.702], [7.614, 9.796, 6.035], [3.198, 8.731, 6.544], [0.568, 2.601, 8.611], [0.364, 5.042, 13.973], [9.346, 1.275, 5.247], [9.666, 4.03, 14.069], [1.461, 1.271, 8.619], [9.196, 4.045, 5.378], [7.616, 0.051, 10.106], [6.928, 6.356, 9.665], [9.506, 9.192, 11.289], [6.15, 9.936, 8.19], [1.002, 10.329, 8.038], [2.768, 1.971, 13.777], [3.392, 6.002, 7.42], [3.493, 7.612, 7.697], [0.012, 9.982, 14.675], [0.441, 7.893, 5.744], [5.853, 1.203, 6.229], [0.282, 7.858, 7.385], [1.754, 5.787, 7.487], [6.083, 5.442, 6.686], [8.112, 5.226, 10.036], [5.089, 0.588, 10.584], [0.398, 6.431, 8.196], [9.341, 2.633, 6.167], [6.251, 2.622, 11.839], [3.952, 2.934, 10.416], [2.081, 8.043, 5.472], [0.166, 2.857, 7.069], [4.703, 9.292, 6.062], [3.139, 4.13, 9.723], [6.062, 10.117, 6.574], [10.09, 9.16, 5.162], [2.393, 8.523, 15.301], [6.029, 2.026, 8.689], [4.848, 2.013, 11.389], [9.2, 10.286, 5.938], [0.787, 9.545, 9.447], [1.664, 3.634, 9.298], [0.437, 9.986, 11.008], [9.614, 5.577, 7.6], [1.718, 2.566, 12.699], [1.495, 9.916, 15.224], [9.682, 3.206, 9.253], [6.267, 6.156, 8.129], [9.7, 2.468, 13.259], [4.55, 5.86, 6.219], [4.078, 1.654, 12.816], [10.116, 6.56, 5.232], [7.469, 5.895, 5.912], [5.995, 3.833, 6.69], [8.076, 2.392, 7.147], [6.246, 0.535, 9.401], [9.475, 3.282, 15.488], [9.087, 5.544, 6.023], [9.627, 4.616, 10.072], [3.85, 4.76, 8.39], [0.149, 1.156, 11.116], [1.554, 9.433, 11.976], [7.58, 7.824, 9.951], [4.446, 5.866, 11.733], [6.465, 2.39, 7.172], [7.006, 9.126, 12.274], [0.145, 5.988, 9.754], [7.891, 9.149, 10.964], [4.491, 4.071, 17.182], [8.189, 0.517, 18.628], [4.586, 0.523, 20.828], [8.078, 1.785, 22.407], [0.852, 2.049, 17.012], [1.151, 5.804, 18.705], [2.585, 3.17, 17.006], [6.324, 2.936, 22.836], [6.31, 4.482, 19.215], [6.54, 3.719, 13.524], [9.824, 4.371, 21.305], [6.441, 9.881, 19.175], [4.586, 5.773, 20.823], [9.831, 0.495, 22.781], [1.075, 0.528, 20.824], [4.58, 7.033, 22.404], [6.053, 4.671, 15.266], [5.723, 7.788, 15.5], [9.834, 8.186, 22.834], [8.082, 8.501, 21.021], [4.583, 8.5, 21.016], [7.792, 10.018, 16.859], [8.235, 7.415, 17.574], [4.579, 1.785, 22.407], [5.976, 6.942, 18.523], [4.605, 5.468, 18.687], [1.099, 7.623, 18.2], [6.492, 3.222, 16.705], [8.266, 4.594, 13.443], [1.076, 1.786, 22.406], [3.867, 7.067, 12.64], [1.075, 3.252, 21.014], [1.078, 7.036, 22.401], [4.572, 9.482, 17.329], [1.098, 4.562, 17.126], [9.782, 3.364, 17.504], [6.335, 0.495, 22.779], [4.578, 3.247, 21.012], [2.828, 5.743, 22.766], [9.831, 9.623, 21.308], [8.074, 5.779, 20.824], [2.827, 4.366, 21.302], [8.076, 3.252, 21.016], [1.07, 5.776, 20.821], [8.236, 1.977, 17.183], [2.772, 4.631, 19.203], [5.796, 1.765, 17.936], [6.537, 8.461, 17.182], [7.989, 4.504, 17.274], [2.828, 8.183, 22.832], [2.959, 1.751, 18.405], [4.591, 0.45, 18.698], [9.817, 4.923, 19.075], [6.329, 5.743, 22.78], [3.464, 6.626, 17.413], [6.328, 8.185, 22.838], [2.704, 8.526, 17.415], [6.334, 9.618, 21.31], [8.086, 0.528, 20.826], [1.004, 0.711, 18.63], [7.843, 5.903, 18.678], [6.327, 4.37, 21.307], [6.703, 2.222, 14.898], [9.826, 2.937, 22.834], [2.828, 0.494, 22.774], [8.08, 7.033, 22.408], [2.827, 2.935, 22.832], [2.728, 9.776, 19.171], [9.852, 9.96, 19.093], [1.081, 8.503, 21.01], [9.825, 5.744, 22.776], [2.832, 9.619, 21.307], [9.881, 1.992, 19.035], [1.053, 6.944, 12.467], [4.922, 4.809, 12.871], [4.727, 9.42, 13.18], [8.748, 0.864, 15.062], [4.352, 6.089, 15.074], [2.454, 0.528, 14.469], [1.469, 10.137, 16.881], [3.036, 2.974, 15.029]]}, "structure_after_r2SCAN": {"cell_angstrom": [10.5, 10.5, 28.0], "elements": "O O Si O O O O Si Si O O Si O O O Si O O Si Si Si O O Si O O O Si O O Si Si O O O O O Si Si O O O Si Si O O Si O O Si O O O O O O O O O Si O Si Si O O O O Si Si O O Si O Hf O Hf O Hf Hf O O Hf Hf O O O O Hf O O O O O O O Hf O Hf O Hf O Hf O O Hf O O Hf O O O Hf O Hf O O O O O Hf O O O Hf O O O O Hf Hf O Hf Hf Hf O O O Hf O O O O O Hf O Ba O Ba La La O O O", "tags": "011101000101001110010010000011001100010010101110111010100001101011110111112211121121222211222112111112122111222222221111121112121221121222211222111111111", "positions_angstrom": [[2.293, 9.936, 7.138], [10.296, 4.022, 11.373], [0.142, 2.492, 11.939], [3.044, 5.362, 10.776], [10.026, 10.475, 7.344], [5.601, 6.169, 10.675], [7.614, 9.796, 6.035], [3.198, 8.731, 6.544], [0.568, 2.601, 8.611], [0.229, 5.018, 13.913], [9.346, 1.275, 5.247], [9.506, 4.036, 13.944], [1.461, 1.271, 8.619], [9.196, 4.045, 5.378], [7.577, 0.074, 10.126], [6.88, 6.374, 9.673], [9.476, 9.162, 11.23], [6.15, 9.936, 8.19], [1.002, 10.329, 8.038], [2.642, 1.938, 13.666], [3.392, 6.002, 7.42], [3.493, 7.612, 7.697], [-0.217, 9.995, 14.432], [0.441, 7.893, 5.744], [5.853, 1.203, 6.229], [0.282, 7.858, 7.385], [1.754, 5.787, 7.487], [6.083, 5.442, 6.686], [8.071, 5.253, 10.02], [5.008, 0.554, 10.527], [0.398, 6.431, 8.196], [9.341, 2.633, 6.167], [6.187, 2.568, 11.764], [3.896, 2.928, 10.375], [2.081, 8.043, 5.472], [0.166, 2.857, 7.069], [4.703, 9.292, 6.062], [3.1, 4.135, 9.696], [6.062, 10.117, 6.574], [10.09, 9.16, 5.162], [2.092, 8.477, 15.09], [6.029, 2.026, 8.689], [4.77, 1.979, 11.335], [9.2, 10.286, 5.938], [0.791, 9.532, 9.432], [1.634, 3.653, 9.266], [0.388, 9.998, 10.972], [9.614, 5.577, 7.6], [1.626, 2.546, 12.574], [1.254, 9.904, 15.006], [9.66, 3.216, 9.219], [6.267, 6.156, 8.129], [9.59, 2.466, 13.163], [4.55, 5.86, 6.219], [3.98, 1.628, 12.748], [10.116, 6.56, 5.232], [7.469, 5.895, 5.912], [5.995, 3.833, 6.69], [8.076, 2.392, 7.147], [6.216, 0.537, 9.398], [9.184, 3.299, 15.341], [9.087, 5.544, 6.023], [9.584, 4.634, 10.028], [3.85, 4.76, 8.39], [0.041, 1.153, 11.02], [1.499, 9.489, 11.966], [7.499, 7.849, 9.978], [4.334, 5.886, 11.665], [6.465, 2.39, 7.172], [7.003, 9.185, 12.314], [0.112, 6.009, 9.748], [7.848, 9.168, 10.975], [4.204, 4.097, 16.989], [7.883, 0.524, 18.444], [4.27, 0.54, 20.632], [7.762, 1.802, 22.211], [0.559, 2.045, 16.832], [0.842, 5.817, 18.514], [2.294, 3.182, 16.861], [6.008, 2.953, 22.64], [6.001, 4.484, 19.02], [6.408, 3.746, 13.409], [9.508, 4.388, 21.109], [6.134, 9.871, 18.979], [4.27, 5.79, 20.627], [9.515, 0.512, 22.586], [0.759, 0.546, 20.628], [4.264, 7.05, 22.209], [5.875, 4.685, 15.128], [5.499, 7.818, 15.315], [9.518, 8.203, 22.638], [7.766, 8.518, 20.825], [4.267, 8.517, 20.82], [7.512, 10.036, 16.666], [7.963, 7.435, 17.407], [4.263, 1.802, 22.212], [5.678, 6.943, 18.314], [4.307, 5.475, 18.497], [0.823, 7.638, 18.035], [6.22, 3.217, 16.56], [8.137, 4.614, 13.258], [0.76, 1.803, 22.21], [3.748, 7.061, 12.599], [0.759, 3.27, 20.819], [0.761, 7.053, 22.205], [4.271, 9.481, 17.129], [0.799, 4.567, 16.95], [9.492, 3.375, 17.344], [6.019, 0.512, 22.583], [4.262, 3.264, 20.817], [2.512, 5.76, 22.571], [9.515, 9.64, 21.112], [7.758, 5.796, 20.628], [2.511, 4.383, 21.106], [7.76, 3.269, 20.821], [0.754, 5.793, 20.625], [7.938, 1.994, 17.029], [2.467, 4.637, 19.003], [5.491, 1.757, 17.772], [6.267, 8.475, 17.011], [7.707, 4.516, 17.112], [2.512, 8.2, 22.637], [2.658, 1.747, 18.232], [4.282, 0.438, 18.505], [9.515, 4.935, 18.897], [6.013, 5.76, 22.584], [3.18, 6.634, 17.206], [6.012, 8.202, 22.642], [2.412, 8.517, 17.208], [6.018, 9.636, 21.114], [7.77, 0.545, 20.63], [0.7, 0.695, 18.427], [7.544, 5.917, 18.49], [6.011, 4.387, 21.111], [6.467, 2.224, 14.75], [9.51, 2.954, 22.638], [2.512, 0.511, 22.579], [7.764, 7.05, 22.213], [2.511, 2.952, 22.636], [2.421, 9.769, 18.972], [9.537, 9.958, 18.891], [0.764, 8.52, 20.815], [9.509, 5.762, 22.581], [2.515, 9.636, 21.112], [9.594, 1.99, 18.86], [0.844, 7.026, 12.501], [4.765, 4.763, 12.75], [4.61, 9.414, 13.109], [8.5, 0.857, 14.898], [4.138, 6.064, 14.928], [2.281, 0.498, 14.331], [1.185, 10.126, 16.662], [2.851, 2.935, 14.924]]}, "run_times": ["melt and quench of 2 cells with the learned potential PET-MAD, 64 runs (153 atoms): 1,863 to 4,908 s each on 4 vCPUs (AMD EPYC, Intel Xeon).", "r²SCAN relaxation, 128 runs (153 atoms): 119 to 816 s each on 16 vCPUs (AMD EPYC, Intel Xeon).", "HSE06 single point, 4 runs (153 atoms): 329 to 444 s each on 16 vCPUs (AMD EPYC)."]}